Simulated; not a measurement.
{"formula": "FeV6Sb3O24", "space_group": "R3", "property": "electric field gradients and quadrupole couplings", "method": {"name": "r²SCAN+U (U = 2.5 eV on Fe and 1 eV on V)", "program": "dft", "known_error": "In our tests on 74 crystals, none a known magnet or with a U, 83 quadrupole couplings lay typically 10% from the measured ones, but small ones can be far off, and in four salts with nearly degenerate d orbitals Fe's Mössbauer splittings were mostly 1.6 to 3 times too large."}, "notes": ["The gradients are for atoms at rest. Vzz is the tensor's principal value of largest size. A coupling is the size of eQVzz/h, for the isotope's tabulated quadrupole moment Q (Stone, IAEA, INDC(NDS)-0833, 2021). A site's number counts its element's sites in the structure's order.", "Spin–orbit coupling is left out, which can move the gradients at and beside Sb. In our tests it moved some heavy elements' by next to nothing, and Bi's in Bi₂Se₃ by over half.", "The gradients are those of the magnetic state, whose order, uneven filling of the orbitals or slight distortion can give a site a gradient or an asymmetry that the structure's symmetry forbids. Where it makes a site's atoms differ, the largest is given. An NQR line leaves out the hyperfine field of that order, which would split it.", "The remaining notes are on the crystal's structure and ground state.", "In our tests on oxides, the gap in r²SCAN with a U missed measured ones by 0.5 eV on average, and was about as often too wide as too narrow.", "r²SCAN+U can choose the wrong magnetic order, or give one to a crystal that really has none."], "caution": "The crystal's structure or ground state is in some doubt; see the notes after the results.", "values": {"sites": {"Fe": {"Vzz_1e21_V_per_m2": -0.46, "asymmetry": 0.0}, "V1": {"Vzz_1e21_V_per_m2": -1.47, "asymmetry": 0.31, "isotope": "51V", "quadrupole_coupling_size_MHz": 1.85, "highest_NQR_line_MHz": 0.392}, "V2": {"Vzz_1e21_V_per_m2": 2.0, "asymmetry": 0.55, "isotope": "51V", "quadrupole_coupling_size_MHz": 2.51, "highest_NQR_line_MHz": 0.522}, "Sb1": {"Vzz_1e21_V_per_m2": 0.34, "asymmetry": 0.0, "Vzz_axis": "along c", "isotope": "121Sb", "quadrupole_coupling_size_MHz": 4.45, "highest_NQR_line_MHz": 1.33}, "Sb2": {"Vzz_1e21_V_per_m2": 0.197, "asymmetry": 0.0, "Vzz_axis": "along c", "isotope": "121Sb", "quadrupole_coupling_size_MHz": 2.59, "highest_NQR_line_MHz": 0.778}, "Sb3": {"Vzz_1e21_V_per_m2": -0.166, "asymmetry": 0.0, "Vzz_axis": "along c", "isotope": "121Sb", "quadrupole_coupling_size_MHz": 2.18, "highest_NQR_line_MHz": 0.653}, "O1": {"Vzz_1e21_V_per_m2": 8.33, "asymmetry": 0.15, "isotope": "17O", "quadrupole_coupling_size_MHz": 5.16, "highest_NQR_line_MHz": 1.54}, "O2": {"Vzz_1e21_V_per_m2": 3.41, "asymmetry": 0.35, "isotope": "17O", "quadrupole_coupling_size_MHz": 2.11, "highest_NQR_line_MHz": 0.619}, "O3": {"Vzz_1e21_V_per_m2": 8.83, "asymmetry": 0.23, "isotope": "17O", "quadrupole_coupling_size_MHz": 5.47, "highest_NQR_line_MHz": 1.62}, "O4": {"Vzz_1e21_V_per_m2": 8.18, "asymmetry": 0.1, "isotope": "17O", "quadrupole_coupling_size_MHz": 5.07, "highest_NQR_line_MHz": 1.52}, "O5": {"Vzz_1e21_V_per_m2": 3.47, "asymmetry": 0.18, "isotope": "17O", "quadrupole_coupling_size_MHz": 2.15, "highest_NQR_line_MHz": 0.64}, "O6": {"Vzz_1e21_V_per_m2": 8.97, "asymmetry": 0.16, "isotope": "17O", "quadrupole_coupling_size_MHz": 5.56, "highest_NQR_line_MHz": 1.66}, "O7": {"Vzz_1e21_V_per_m2": 8.23, "asymmetry": 0.31, "isotope": "17O", "quadrupole_coupling_size_MHz": 5.1, "highest_NQR_line_MHz": 1.5}, "O8": {"Vzz_1e21_V_per_m2": 9.01, "asymmetry": 0.03, "isotope": "17O", "quadrupole_coupling_size_MHz": 5.58, "highest_NQR_line_MHz": 1.67}}}, "structure": {"cell": {"a": 8.873, "c": 23.409}, "sites": [["Fe", "3a", 0, 0, -0.0039], ["V", "9b", 0.001, 0.2829, 0.1055], ["V", "9b", 0.0036, 0.718, 0.6042], ["Sb", "3a", 0, 0, 0.2095], ["Sb", "3a", 0, 0, 0.5006], ["Sb", "3a", 0, 0, 0.7141], ["O", "9b", -0.0162, 0.168, 0.7641], ["O", "9b", 0.0112, 0.1876, 0.0464], ["O", "9b", 0.0765, 0.8674, 0.2563], ["O", "9b", 0.0783, 0.8708, 0.5497], ["O", "9b", 0.1473, 0.6544, 0.6129], ["O", "9b", 0.1549, 0.6731, 0.3332], ["O", "9b", 0.2002, 0.4606, 0.8274], ["O", "9b", 0.206, 0.4585, 0.1197]], "relaxed_in": "r²SCAN+U (U = 2.5 eV on Fe and 1 eV on V)", "starting_structure": "a guess, made by putting other elements into another crystal's structure, and relaxing or resizing it with learned potentials"}, "ground_state": {"method": "r²SCAN+U", "program": "dft", "energy_above_hull_meV_per_atom": 0, "magnetic_order": "ferromagnetic", "kind_of_order_is_decided_in_this_method": false}, "notes_on_the_results": {"notes": ["By Löwdin's projections, Sb1's p orbital along the axis of Vzz holds 0.56 electrons, and the two across it 0.56 each on average; Sb2's p orbital along the axis of Vzz holds 0.56 electrons, and the two across it 0.57 each on average; Sb3's p orbital along the axis of Vzz holds 0.56 electrons, and the two across it 0.56 each on average. These counts move charge from anions to cations, so they compare only between sites with like neighbours, and to about 0.03 electron. In our tests an imbalance of under 0.2 electron followed the gradient poorly.", "The remaining notes are on the crystal's structure and ground state.", "The magnetic order is undecided, since the lowest states are too close to rank with confidence. The spins lie 8.9 Å or more apart and hardly couple, so they would be paramagnetic at all but the lowest temperatures.", "The gap depends on the order: in r²SCAN+U and on the same k-points, another state, with opposed spins and no net moment, has a gap that is 0.05 eV wider."]}, "run_times": {"this_property": ["r²SCAN+U single point with electric field gradients (34 atoms, 98 k-points, spin-polarised): 78 s on 16 vCPUs (AMD EPYC).", "r²SCAN+U single point (34 atoms, 98 k-points, spin-polarised): 98 s on 16 vCPUs (AMD EPYC).", "Together these used 47 vCPU-minutes."]}}